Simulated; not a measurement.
{"formula": "CsBr", "space_group": "Pm-3m", "property": "the thermal expansion, the Grüneisen parameter, and the volume and bulk modulus when warm", "method": {"name": "quasi-harmonic phonons, starting from the crystal as relaxed in r²SCAN+rVV10", "program": "The DFT code; the learned potential PET-OMAD; the learned potential PET-MAD; the learned potential PET-OMat", "settings": {"functional": "r2SCAN", "axes": false}, "run_in": "r²SCAN+rVV10", "by_quantity": ["bulk modulus: r²SCAN+rVV10, Reuss's bound at 300 K", "Grüneisen parameter, linear thermal expansion: r²SCAN+rVV10, quasi-harmonic to first order, at 300 K", "heat capacity: r²SCAN+rVV10, quasi-harmonic to first order, at constant pressure, with the electrons' part, if any, at 300 K"], "in_general": "Phonons at a few wavevectors are calculated with the crystal pulled and pushed, after relaxing it in the chosen functional. Grüneisen's relation gives the expansion, at the volume of 0 K. Further anharmonicity and magnetic disorder are left out. For 50 simple crystals at 300 K, PBEsol and r²SCAN were typically 5–10% off measurement, and one time in ten a quarter off (Adachi, 2009; Corruccini and Gniewek, 1961; others). The DFT code gives the forces and stresses. Our own scripts take the compliance and the phonons by finite differences, and sum over the modes. Learned potentials, on structures that they relaxed, usually guide the choice of wavevectors and swelling.", "caveats": ["Learned potentials only chose its wavevectors and screened its stability.", "Here the full approximation takes each frequency as a straight line in the strain. In our test on seven cubic crystals, a fifth to a third of its rise over the first-order value came from that simplification.", "This first-order formula was chosen here over the full quasi-harmonic one because it matched measured expansions better, and this crystal may have been among those compared."]}, "caution": "Some of these results are doubtful; see the notes after them.", "structure": {"cell": {"a": 4.261}, "sites": [["Cs", "1a", 0, 0, 0], ["Br", "1b", 0.5, 0.5, 0.5]], "relaxed_in": "r²SCAN+rVV10", "starting_structure": "a measured one from the Crystallography Open Database"}, "values": {"mean_linear_thermal_expansion_at_300_K_by_r²SCAN+rVV10_in_10⁻⁶/K": 39.5, "mean_linear_thermal_expansion_from_300_to_1000_K_by_r²SCAN+rVV10_in_10⁻⁶/K": null, "mean_Grüneisen_parameter_at_300_K_by_r²SCAN+rVV10": 1.98, "thermal_pressure_coefficient_at_300_K_by_r²SCAN+rVV10_in_MPa/K": 2.09, "Reuss_bulk_modulus_at_300_K_by_r²SCAN+rVV10_in_GPa": "15.2 (and 18.1 at 0 K without vibrations)", "heat_capacity_at_constant_pressure_at_300_K_by_r²SCAN+rVV10_in_J/(K·mol_of_atoms)": 26.5, "volume_at_300_K_with_vibrations_by_r²SCAN+rVV10_in_Å³_per_atom": "40.09 (and 38.67 without them)", "mean_linear_thermal_expansion_at_300_K_in_the_full_quasi-harmonic_approximation_by_r²SCAN+rVV10_in_10⁻⁶/K": null, "share_of_the_positive_part_of_the_expansion_at_300_K_that_modes_with_a_negative_Grüneisen_parameter_cancel_by_r²SCAN+rVV10_in_%": 0}, "notes_on_the_results": {"notes": ["Thermal expansion, quasi-harmonic to first order, in the DFT code with r²SCAN+rVV10. The phonons are frozen waves at 5 special wavevectors, in supercells of up to 8 atoms, with the crystal pulled and pushed by up to 0.8%. The wavevectors were chosen by the learned potentials PET-OMAD and PET-MAD, which give 53.9 and 47.6 × 10⁻⁶/K for the mean coefficient, on structures that the potentials relaxed and DFT didn't. In our tests such a set typically missed a denser one's mean coefficient by 1%, and one time in ten by 4%.", "At 300 K the mean linear coefficient is 39.5 × 10⁻⁶/K. The mean coefficient is 36.8 at 100 K, 39.1 at 200 K and 39.7 at 400 K. By 500 K its mean length has changed by over 1.7%, beyond which this first-order theory isn't trusted. At face value, and if the crystal stays solid, it gives 39.8 at 500 K, 39.8 at 700 K, 39.8 at 1000 K, 39.9 at 1300 K and an average of 39.8 from 300 to 1000 K, which isn't counted as a result. The modes and the stiffness are kept as at 0 K, so a real crystal's coefficient usually rises further when hot.", "At 300 K the coefficient is the mean Grüneisen parameter, 1.98, times the heat capacity, 1.06 J/(K cm³), over three times the bulk modulus, 17.6 GPa by Reuss's bound, all at the volume that zero-point motion gives at 0 K. The first two multiply to the thermal pressure coefficient, by which the pressure rises at fixed volume: 2.09 MPa/K. The full quasi-harmonic approximation, which lets the crystal soften as it swells, gives 57.0 × 10⁻⁶/K, which differs by over 15%, and so isn't counted as a result. In our test on alkali halides it was, in PBEsol, 30 to 60% above measurement, and in r²SCAN 10 to 25%, while the first-order value was within 10% in both. Here the full approximation takes each frequency as a straight line in the strain. In our test on seven cubic crystals, a fifth to a third of its rise over the first-order value came from that simplification.", "The lowest third of the modes, at 44 cm⁻¹ on average and with 86% of their kinetic energy on Cs, have a Grüneisen parameter of 1.96, and add 13.1 × 10⁻⁶/K to the mean coefficient. For the middle third (65 cm⁻¹, 58% on Br) those are 1.88 and 12.5, and for the highest (87 cm⁻¹, 78% on Br) 2.10 and 13.9. In our test, a finer set of wavevectors typically moved such a parameter by under 0.1, but by up to 0.4, and a frequency by up to 6%. No mode at these wavevectors has a negative Grüneisen parameter.", "Zero-point motion changes the static crystal's volume by +0.56%, and warming to 300 K by a further +3.10%, which makes 40.09 Å³ per atom. That takes the bulk modulus from the static crystal's 18.1 GPa to 15.2. The heat capacity at 300 K is 24.7 J/(K·mol of atoms) at constant volume, and 26.5 at constant pressure.", "The calculated modes' frequencies follow, in cm⁻¹ at the volume of 0 K, with each one's Grüneisen parameter under an even pressure in brackets. At q = (1/4, 0, 0), which stands for 12.5% of the zone: 2 × 28 (2.83), 50 (1.38), 2 × 73 (2.66), 109 (1.37). At q = (1/4, 1/4, 0), which stands for 25.0% of the zone: 35 (2.91), 38 (0.16), 62 (2.23), 69 (2.69), 84 (2.52), 93 (1.27). At q = (1/2, 1/4, 0), which stands for 25.0% of the zone: 43 (2.94), 52 (1.43), 62 (0.73), 63 (2.74), 82 (2.50), 91 (1.88). At q = (1/2, 1/4, 1/4), which stands for 25.0% of the zone: 51 (1.33), 54 (2.25), 58 (0.75), 75 (2.18), 80 (2.58), 88 (2.04). At q = (1/2, 1/2, 1/4), which stands for 12.5% of the zone: 53 (2.25), 2 × 56 (1.04), 75 (2.18), 2 × 87 (2.25). Here q is in the reciprocal axes of the conventional cell.", "In DFT the crystal is stable at the wavevectors that were calculated, near the volume that zero-point motion gives it, and hasn't been tested elsewhere. It is stable throughout the zone in the learned potentials PET-OMAD, PET-MAD and PET-OMat, on structures that the potentials relaxed and DFT didn't. Left out are defects, melting and other changes of phase, and any anharmonicity beyond the modes' shift with strain."], "on_the_method": {"caveats": ["The wavevectors were chosen by the learned potentials PET-OMAD and PET-MAD, which give 53.9 and 47.6 × 10⁻⁶/K for the mean coefficient, on structures that the potentials relaxed and DFT didn't. In our tests such a set typically missed a denser one's mean coefficient by 1%, and one time in ten by 4%.", "The full quasi-harmonic approximation, which lets the crystal soften as it swells and here, as a simplification, takes each frequency as a straight line in the strain, gives 57.0 × 10⁻⁶/K, which differs by over 15%, and so isn't counted as a result. In our test on alkali halides it was, in PBEsol, 30 to 60% above measurement, and in r²SCAN 10 to 25%, while the first-order value was within 10% in both.", "For the middle third (65 cm⁻¹, 58% on Br) those are 1.88 and 12.5, and for the highest (87 cm⁻¹, 78% on Br) 2.10 and 13.9. In our test, a finer set of wavevectors typically moved such a parameter by under 0.1, but by up to 0.4, and a frequency by up to 6%."]}}, "run_times": {"this_calculation": ["The learned potential PET-OMAD, relaxation, and quasi-harmonic phonons in supercells (2-atom unit cell): 28 s on 4 vCPUs (AMD EPYC).", "The learned potential PET-MAD, relaxation, and quasi-harmonic phonons in supercells (2-atom unit cell): 29 s on 4 vCPUs (AMD EPYC).", "The learned potential PET-OMat, relaxation, and quasi-harmonic phonons in supercells (2-atom unit cell): 26 s on 4 vCPUs (AMD EPYC).", "r²SCAN+rVV10 single point, 16 runs: from 4 s (2 atoms, 250 k-points) to 4.8 min (8 atoms, 36 k-points) on 4 vCPUs (Intel Xeon), summing to 31 min.", "Together these used 2.2 vCPU-hours."]}}